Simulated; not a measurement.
{"formula": "MnRu5Si4", "space_group": "P4/mmm", "property": "Bader charges", "method": {"name": "r²SCAN, with Bader's analysis of the density", "program": "our DFT code", "known_error": "In our tests on over 100 crystals, our DFT code's and VASP's mean charges of an element differed by 0.01 e in the median, and by about 0.3 e at most, in perchlorates, where our DFT code's match a calculation with all the electrons."}, "notes": ["Sites are numbered by element in the order of the structure's list, and are given only where an element's atoms differ by 0.05 e or more.", "A Bader charge is not an oxidation state: in a salt it's usually smaller, and in an alloy it also counts how the atoms share the space.", "Our own script averages the atoms' charges, and gives any maximum of the density on a bond between two like atoms of a non-metal or metalloid to those atoms.", "Electrons between the atoms, as in an electride, count as an atom's unless the density has a maximum there.", "The remaining notes are on the crystal's structure and ground state.", "r²SCAN can give a metal moments that are too large, or that the real one lacks, and can choose the wrong order."], "caution": "The crystal's structure or ground state is in some doubt; see the notes after the results.", "structure": {"cell": {"a": 2.916, "c": 14.809}, "sites": [["Mn", "1a", 0, 0, 0], ["Ru", "1d", 0.5, 0.5, 0.5], ["Ru", "2h", 0.5, 0.5, 0.112], ["Ru", "2h", 0.5, 0.5, 0.3051], ["Si", "2g", 0, 0, 0.201], ["Si", "2g", 0, 0, 0.4007]], "relaxed_in": "r²SCAN", "starting_structure": "a calculated one from the Alexandria database"}, "values": {"mean_charges_e": {"Mn": 0.72, "Ru": -0.8, "Si": 0.82}, "charges_of_unlike_sites_e": {"Ru1": -0.74, "Ru2": -0.87, "Ru3": -0.76}, "mean_basin_volumes_Å3": {"Mn": 10.4, "Ru": 15.5, "Si": 9.5}}, "ground_state": {"method": "r²SCAN", "program": "our DFT code", "energy_above_hull_meV_per_atom": 36, "magnetic_order": "antiferromagnetic"}, "notes_on_the_results": {"notes": ["The remaining notes are on the crystal's structure and ground state.", "In its magnetic order, a distortion shifts atoms by up to 0.02 Å, which is averaged out in the structure that is given."]}, "run_times": {"this_property": ["Our DFT code, r²SCAN single point with Bader charges (40 atoms, 192 k-points, spin-polarised): 3.2 min on 16 vCPUs (AMD EPYC)."]}}